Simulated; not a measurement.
{"formula": "NiIrBi6", "space_group": "C2/m", "property": "orbital make-up of the electronic states", "method": {"name": "r²SCAN+rVV10, with Löwdin's projections of the states", "program": "our DFT code", "known_error": "In our tests on 61 crystals, our DFT code and VASP agreed within 0.05 eV on a centre and 1 point on a share nine times in ten, but another choice of orbitals often changes a share by 10 to 60% of itself, and typically moves a centre by 0.1 eV, or by 0.3 for an early metal's d and 0.7 for a metal's p."}, "notes": ["Our DFT code projects the states on free atoms' orbitals, made orthogonal by Löwdin's method, and our own script averages over energy, so counts and shares are approximate.", "A shell's centre is the mean energy of the middle 80% of its filled states, over all its element's atoms, and its marks are the means around their 10% and 90% points. Its count includes its share of the bonds, so a formally empty shell has one too.", "Energies are from the Fermi level, and states are counted down to −12 eV, or −17 for Bi 6s and Bi 6p. A shell may have gaps between its marks, so its centre is a mean and needn't be a level. Weight in a distant band can pull a mark far out, and the centre too.", "Densities of states are of both spins, and are converged to about 5%, except beside narrow peaks and in dips. Those at the Fermi level are averaged over about 0.1 eV, so beside a steep edge they take in its tail.", "The rest of the states lies in shells that aren't named, such as most elements' outer s, or in no orbital, as between the atoms. Most metals' empty p shells aren't projected on, so their neighbours' counts and shares take in part of that weight.", "These states are calculated without spin–orbit coupling, which would split Bi 6p and Ir 5d."], "values": {"filled_shells": {"Ni 3d": {"electrons_per_atom": 8.9, "centre_eV": -2.26, "lower_mark_eV": -3.3, "upper_mark_eV": -1.4}, "Ir 5d": {"electrons_per_atom": 8.2, "centre_eV": -2.88, "lower_mark_eV": -4.6, "upper_mark_eV": -1.4}, "Bi 6s": {"electrons_per_atom": 1.8, "centre_eV": -11.17, "lower_mark_eV": -12.8, "upper_mark_eV": -7.1}, "Bi 6p": {"electrons_per_atom": 3.2, "centre_eV": -3.09, "lower_mark_eV": -6.7, "upper_mark_eV": -1.0}}, "states_at_the_fermi_level_per_eV_per_atom": 0.45, "mean_states_per_eV_per_atom_in_ranges_from_the_fermi_level": {"−1.5 to 0 eV": 0.53, "−0.3 to 0 eV": 0.33, "0 to 0.3 eV": 0.48, "0 to 1.5 eV": 0.46}, "shares_at_the_fermi_level_percent": {"Bi 6p": 52, "Ni 3d": 19, "Ir 5d": 14, "Bi 6s": 11, "the rest": 4}, "states_at_the_fermi_level_per_eV_per_atom_of_its_element": {"Ni 3d": 0.68, "Ir 5d": 0.51, "Bi 6s": 0.064, "Bi 6p": 0.31}}, "structure": {"cell": {"a": 13.588, "b": 9.626, "c": 9.61, "beta": 134.96}, "sites": [["Ni", "4e", 0.25, 0.25, 0], ["Ir", "4f", 0.25, 0.25, 0.5], ["Bi", "4i", 0.1538, 0, 0.3162], ["Bi", "4i", 0.1636, 0, 0.9944], ["Bi", "8j", 0.0041, 0.3336, 0.6632], ["Bi", "8j", 0.166, 0.3409, 0.1618]], "relaxed_in": "r²SCAN+rVV10", "starting_structure": "a calculated one from the Alexandria database"}, "ground_state": {"method": "r²SCAN+rVV10", "program": "our DFT code", "energy_above_hull_meV_per_atom": 24, "magnetic_order": "none"}, "notes_on_the_results": {"notes": ["Within 1.5 eV of the Fermi level the density of states, per eV and atom and averaged over about 0.1 eV, is highest (1.13) at the lower end of that range. Within 1.5 eV of the Fermi level it is lowest (0.11) at −0.40 eV."]}, "run_times": {"this_property": ["Our DFT code, r²SCAN+rVV10 single point with density of states (16 atoms, 5×5×5 k-mesh, 10×10×10 k-mesh for the density of states): 1.7 min on 16 vCPUs (AMD EPYC)."]}}